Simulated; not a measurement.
{"formula": "Ba3Mn2O8", "space_group": "R-3m", "property": "band gap", "method": {"name": "HSE06, without phonons or spin–orbit coupling", "program": "dft", "known_error": "In our tests on 44 magnetic insulators of 3d metals, HSE06 missed the measured gap, mostly an edge of absorption, by 0.7 eV on average, and was usually too wide."}, "notes": ["HSE06's band edges were sought on its k-mesh, at points where the ground state's bands lie at or near their edges, and where its own levels pointed to a narrower gap. So a place that symmetry doesn't fix is usually taken from those bands, and is only rough.", "Excitations within a partly filled d shell can absorb light far below this gap.", "Coordinates of k are in the reciprocal axes of the conventional cell.", "The remaining notes are on the crystal's structure and ground state.", "r²SCAN+U can choose the wrong magnetic order, or give one to a crystal that really has none."], "structure": {"cell": {"a": 5.718, "c": 21.439}, "sites": [["Ba", "3a", 0, 0, 0], ["Ba", "6c", 0, 0, 0.2069], ["Mn", "6c", 0, 0, 0.4071], ["O", "6c", 0, 0, 0.329], ["O", "18h", 0.1608, 0.8392, 0.5657]], "relaxed_in": "r²SCAN+U (U = 1.7 eV on Mn)", "starting_structure": "a measured one from the Crystallography Open Database"}, "values": {"band_gap_eV": 3.5, "gap_type": "indirect", "valence_top_at": "zone-boundary point k = (0.5, 0, 0.5)", "conduction_bottom_at": "near k = (0, 0.54, 0.52)", "least_direct_gap_eV": 3.54, "least_direct_gap_at": "near k = (0, 0.53, 0.2)", "sizes_of_the_largest_moments_within_atomic_spheres_μB": {"Mn": 1.55}}, "ground_state": {"method": "r²SCAN+U", "program": "dft", "energy_above_hull_meV_per_atom": 0, "band_gap_eV": 2.12, "magnetic_order": "antiferromagnetic"}, "run_times": {"this_property": ["HSE06 single point with band energies (13 atoms, 49 k-points, bands at 4 k-points, spin-polarised): 2.5 min on 16 vCPUs (Intel Xeon)."]}}